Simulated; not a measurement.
{"formula": "V2WRh9", "space_group": "R-3m", "property": "relaxed structure and formation energy", "method": {"name": "r²SCAN", "program": "dft", "known_error": "On alloys and other crystals with few anions or none in our tests, it missed measured formation enthalpies by 0.05 eV per atom and volumes by 1.5% on average. Its competing phases and elements may have used any of our builds. Put on one zero, their energies agreed within 0.13 meV per atom in nine of ten, but about one magnetic run in fifty ended in another state."}, "notes": ["A learned potential took the relaxation's first steps, and DFT finished it. No distortion of lower symmetry was looked for, except any that an order of spins or orbitals brings, so the crystal may be unstable against one.", "The values with spin–orbit coupling rest on a further run, with no atom moved. All the others leave it out.", "The hull is built from a list of measured and predicted phases of these elements, in the same method. Most of those were relaxed by a learned potential and then loosely by DFT, which in a few left the potential's cell as it was.", "In our tests the cohesive energies of 22 transition metals missed by 0.4 eV per atom on average, and a compound carries its elements' errors in proportion.", "The states at the Fermi level are averaged over about 0.1 eV.", "A label such as Rh1 counts that element's sites, in the structure's order.", "The formation energy is relative to bcc V, bcc W and fcc Rh.", "Our list of phases has no other structure of this formula, so none was compared."], "values": {"formation_energy_eV_per_atom": -0.376, "energy_above_hull_meV_per_atom": 2, "cohesive_energy_eV_per_atom": 5.9, "band_gap_eV": 0.0, "states_at_fermi_level_per_eV_per_atom": 0.57, "unenhanced_sommerfeld_coefficient_mJ_per_K2_per_mol_of_atoms": 1.35, "density_g_per_cm3": 12.28, "volume_Å3_per_atom": 13.66, "magnetic_order": "none", "formation_energy_with_spin_orbit_eV_per_atom": -0.373, "band_gap_with_spin_orbit_eV": 0.0, "states_at_fermi_level_with_spin_orbit_per_eV_per_atom": 0.57, "dimensions_of_bonding": 3, "is_polar": false, "nearest_neighbours_Å": {"V–Rh": 2.6, "Rh–Rh": 2.66, "W–Rh": 2.67}, "neighbours": {"V": "12 Rh (3 at 2.60, 6 at 2.70 and 3 at 2.73 Å) [anticuboctahedron]", "W": "12 Rh (6 at 2.67 and 6 at 2.70 Å) [cuboctahedron]", "Rh1": "8 Rh (4 at 2.67 and 4 at 2.70 Å), 2 W at 2.70 Å and 2 V at 2.73 Å [cuboctahedron]", "Rh2": "3 V (1 at 2.60 and 2 at 2.70 Å), 8 Rh (2 at 2.66, 2 at 2.67 and 4 at 2.70 Å) and 1 W at 2.67 Å [anticuboctahedron]"}, "shortest_distances_of_other_pairs_Å": {"V–V": 3.71, "V–W": 3.84}, "lowest_mixture_of_other_formulas": [{"formula": "VWRh6", "space_group": "P-6m2", "share_of_atoms": 0.667, "formation_energy_eV_per_atom": -0.356, "structure_is_from": "OQMD"}, {"formula": "VRh3", "space_group": "P6_3/mmc", "share_of_atoms": 0.333, "formation_energy_eV_per_atom": -0.424, "structure_is_from": "the Materials Project"}], "energy_above_that_mixture_meV_per_atom": 2}, "structure": {"cell": {"a": 5.397, "c": 19.492}, "sites": [["V", "6c", 0, 0, 0.2181], ["W", "3a", 0, 0, 0], ["Rh", "9e", 0.5, 0, 0], ["Rh", "18h", 0.1665, 0.8335, 0.5552]], "relaxed_in": "r²SCAN", "before_relaxation": {"source": "a calculated one, made by putting other elements into a structure from the Materials Project or the Crystallography Open Database and relaxing it with the learned potential PET-OMat", "space_group": "R-3m", "cell": {"a": 5.434, "c": 19.652}, "sites": [["V", "6c", 0, 0, 0.2182], ["W", "3a", 0, 0, 0], ["Rh", "9e", 0.5, 0, 0], ["Rh", "18h", 0.1664, 0.8336, 0.5552]]}}, "notes_on_the_results": {"notes": ["The VRh₃ in the mixture lies 9 meV per atom below a measured form, which is in space group Pm-3m (COD 1523066).", "No lower state came from starting with parallel spins."]}, "run_times": {"relaxation_and_ground_state": ["r²SCAN single point, 5 runs (12 atoms): from 10 s (245 k-points, light settings) to 23 s (675 k-points) on 4 vCPUs (AMD EPYC), summing to 80 s.", "r²SCAN relaxation (12 atoms, 245 k-points, 5 steps): 8 s on 16 vCPUs (AMD EPYC).", "r²SCAN single point with band energies (12 atoms, 320 k-points, bands at 165 k-points): 13 s on 16 vCPUs (AMD EPYC).", "r²SCAN single point with density of states (12 atoms, 128 k-points, 1,024-point k-mesh for the density of states): 9 s on 16 vCPUs (AMD EPYC).", "r²SCAN+SOC single point with density of states (12 atoms, 128 k-points, 1,024-point k-mesh for the density of states): 25 s on 16 vCPUs (AMD EPYC).", "Together these used 20 vCPU-minutes."]}}